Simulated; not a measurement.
{"formula": "BaCaPt2", "space_group": "P-6m2", "property": "relaxed structure and formation energy", "method": {"name": "r²SCAN", "program": "our DFT code", "known_error": "On alloys and other crystals with few anions or none in our tests, it missed measured formation enthalpies by 0.05 eV per atom and volumes by 1.5% on average. Its competing phases and elements may have used any of our builds. Put on one zero, their energies agreed within 0.13 meV per atom in nine of ten, but about one magnetic run in fifty ended in another state."}, "notes": ["A learned potential took the relaxation's first steps, and DFT finished it. No distortion of lower symmetry was looked for, except any that an order of spins or orbitals brings, so the crystal may be unstable against one.", "The values with spin–orbit coupling rest on a further run, with no atom moved. All the others leave it out. In our tests on six compounds, our DFT code and VASP differed by 0.01 eV per atom on average in the coupling's effect on the formation energy.", "The hull is built from a list of measured and predicted phases of these elements, in the same method. Most of those were relaxed by a learned potential and then loosely by DFT, which in a few left the potential's cell as it was.", "In our tests the cohesive energies of 22 transition metals missed by 0.4 eV per atom on average, and a compound carries its elements' errors in proportion.", "The states at the Fermi level are averaged over about 0.1 eV.", "The formation energy is relative to bcc Ba, fcc Ca and fcc Pt.", "Our list of phases has no other structure of this formula, so none was compared."], "structure": {"cell": {"a": 4.811, "c": 5.467}, "sites": [["Ba", "1a", 0, 0, 0], ["Ca", "1d", "1/3", "2/3", 0.5], ["Pt", "2i", "2/3", "1/3", 0.2563]], "relaxed_in": "r²SCAN", "before_relaxation": {"source": "a calculated one from the Open Quantum Materials Database", "space_group": "P-6m2", "cell": {"a": 4.801, "c": 5.537}, "sites": [["Ba", "1a", 0, 0, 0], ["Ca", "1d", "1/3", "2/3", 0.5], ["Pt", "2i", "2/3", "1/3", 0.2584]]}}, "values": {"formation_energy_eV_per_atom": -0.867, "energy_above_hull_meV_per_atom": 65, "cohesive_energy_eV_per_atom": 4.74, "band_gap_eV": 0.0, "states_at_fermi_level_per_eV_per_atom": 0.33, "unenhanced_sommerfeld_coefficient_mJ_per_K2_per_mol_of_atoms": 0.78, "density_g_per_cm3": 8.6, "volume_Å3_per_atom": 27.4, "magnetic_order": "none", "formation_energy_with_spin_orbit_eV_per_atom": -0.813, "band_gap_with_spin_orbit_eV": 0.0, "states_at_fermi_level_with_spin_orbit_per_eV_per_atom": 0.31, "dimensions_of_bonding": 3, "is_polar": false, "nearest_neighbours_Å": {"Pt–Pt": 2.66, "Ca–Pt": 3.08, "Ba–Pt": 3.11}, "neighbours": {"Ba": "6 Pt at 3.11 Å and 6 Ca at 3.90 Å", "Ca": "6 Pt at 3.08 Å and 6 Ba at 3.90 Å", "Pt": "2 Pt at 2.66 and 2.80 Å, 3 Ca at 3.08 Å and 3 Ba at 3.11 Å"}, "lowest_mixture_of_other_formulas": [{"formula": "BaPt", "space_group": "P6_3/mmc", "share_of_atoms": 0.5, "formation_energy_eV_per_atom": -0.893, "structure_is_from": "the Materials Project"}, {"formula": "CaPt", "space_group": "P6_3/mmc", "share_of_atoms": 0.5, "formation_energy_eV_per_atom": -0.971, "structure_is_by_analogy": true}], "energy_above_that_mixture_meV_per_atom": 65}, "notes_on_the_results": {"notes": ["No lower state came from starting with parallel spins."]}, "run_times": {"relaxation_and_ground_state": ["The learned potential PET-MAD, first guess at the structure, which DFT may not use (4 atoms): 15 s on 4 vCPUs (AMD EPYC).", "Our DFT code, r²SCAN single point, 4 runs (4 atoms): from 6 s (448 k-points, light settings) to 10 s (448 k-points, spin-polarised, light settings) on 4 vCPUs (Intel Xeon), summing to 34 s.", "Our DFT code, r²SCAN relaxation (4 atoms, 448 k-points, 5 steps): 20 s on 4 vCPUs (Intel Xeon).", "Our DFT code, r²SCAN relaxation (4 atoms, 2,352 k-points, 5 steps): 19 s on 16 vCPUs (Intel Xeon).", "Our DFT code, r²SCAN single point with band energies (4 atoms, 448 k-points, bands at 176 k-points): 15 s on 4 vCPUs (Intel Xeon).", "Our DFT code, r²SCAN single point with density of states (4 atoms, 1,584 k-points): 23 s on 4 vCPUs (Intel Xeon).", "Our DFT code, r²SCAN+SOC single point with density of states (4 atoms, 1,584 k-points): 29 s on 16 vCPUs (Intel Xeon).", "Together these used 20 vCPU-minutes."]}}